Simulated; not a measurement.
{"formula": "Rb5I4Cl", "space_group": "Immm", "property": "refractive index and optical absorption", "method": {"name": "r²SCAN with spin–orbit coupling, by independent particles, with the shift that would give HSE06's gap without the coupling, and without excitons, local fields or phonons", "program": "our DFT code", "known_error": "In our tests it missed 15 measured gaps of compounds of Tl, Pb or Bi by 0.4 eV on average, mostly too low, and eight refractive indices were 4% too high."}, "notes": ["Each transition is smeared by 0.1 eV, which limits how well an onset is placed.", "The onsets rest on HSE06's gap, which is too narrow in such halides, and leave out excitons, which lower a real edge and so take back part of that error. In our tests on five, that gap lay from 1.5 eV under the measured edge of absorption to 0.3 above it.", "The remaining notes are on the crystal's structure and ground state.", "The gap of a halide in r²SCAN+rVV10 is typically 25 to 35% too narrow, by our tests.", "With spin–orbit coupling a gap in r²SCAN+rVV10 is usually too narrow, so it needn't be nearer the real one than the gap without."], "values": {"refractive_index_at_long_wavelengths": 1.68, "electronic_permittivity": 2.81, "refractive_index_at_589_nm": 1.71, "birefringence_at_long_wavelengths": 0.004, "birefringence_at_589_nm": 0.005, "abbe_number": 28, "onset_of_direct_absorption_at_1_per_μm_eV": 4.69, "onset_above_band_gap_eV": 0.08, "onset_of_direct_absorption_at_10_per_μm_eV": 5.67, "direct_absorption_at_589_nm_per_μm": 0, "efficiency_of_an_ideal_solar_cell_0.5_μm_thick_by_direct_absorption_percent": 0.0}, "structure": {"cell": {"a": 5.029, "b": 7.187, "c": 25.373}, "sites": [["Rb", "2a", 0, 0, 0], ["Rb", "4i", 0, 0, 0.2037], ["Rb", "4i", 0, 0, 0.413], ["I", "4j", 0.5, 0, 0.1003], ["I", "4j", 0.5, 0, 0.3072], ["Cl", "2d", 0.5, 0, 0.5]], "relaxed_in": "r²SCAN+rVV10", "starting_structure": "a calculated one from the Alexandria database"}, "ground_state": {"method": "r²SCAN+rVV10", "program": "our DFT code", "energy_above_hull_meV_per_atom": 15, "magnetic_order": "none"}, "repeats": [{"of": "an absorption spectrum with spin–orbit coupling", "report": ["Optical spectrum by independent particles, in VASP with r²SCAN and spin–orbit coupling, on the structure that r²SCAN+rVV10 relaxed in our DFT code, without excitons, local fields or phonons. It takes from our DFT code what the highest bands add to ε₁. Our own scripts give it the same shift.", "At our DFT code's k-points, r²SCAN's band gap with the coupling is 4.20 eV and its least direct gap 4.20 eV, against 4.20 and 4.20 eV in our DFT code.", "It gives: band gap, 4.61 eV; excess of the least direct gap over the band gap, 0.00 eV; refractive index at 589 nm, 1.71; birefringence at 589 nm, 0.005; electronic permittivity by independent particles, 2.81; Abbe number, 28.5; long-wave birefringence by independent particles, 0.005.", "Above the gap VASP's k-mesh is too coarse for these to count: photon energy at which absorption reaches 1 per μm, 4.85 eV; height of the onset of absorption above the band gap, 0.24 eV; spread of the onset of absorption between polarisations, 0.07 eV; absorption coefficient at 589 nm, 0.00 per μm; limiting solar efficiency of a film 500 nm thick, 0.0%.", "The gap in HSE06, which sets the shift, wasn't repeated, and nor was the spectrum above the gap, for which VASP's k-mesh is too coarse."]}], "notes_on_the_results": {"notes": ["Every transition is moved up by 0.41 eV, which without the coupling would make the least direct gap 4.90 eV, as in HSE06. The coupling narrows r²SCAN's least direct gap by 0.29 eV, to 4.20 eV, which the shift makes 4.61 eV. It narrows r²SCAN's band gap by 0.29 eV, and the same change turns the 4.90 eV in HSE06 into 4.61 eV.", "The polarisations' onsets lie close together: their spread, from where one reaches 1 per μm to where all do, is 0.07 eV.", "Up to 12 eV, the mean ε₂, smoothed by 0.1 eV, has peaks of 3.9 at 7.0 eV and 4.0 at 8.7 eV.", "Without the coupling, by the same functional and shift, absorption would reach 1 per μm at 4.96 eV, which is 0.06 eV above its band gap of 4.90 eV; the spread between polarisations would be 0.13 eV; the index at 589 nm would be 1.71; the Abbe number would be 29.1; a film's efficiency would be 0.0%."]}, "run_times": {"this_property": ["Our DFT code, r²SCAN single point, 2 runs (10 atoms): 12 s (25 k-points) and 23 s (96 k-points) on 4 vCPUs (Intel Xeon).", "Our DFT code, r²SCAN single point with band energies, 2 runs (10 atoms, 25 k-points): 15 s (bands at 4 k-points) and 31 s (bands at 36 k-points) on 4 vCPUs (Intel Xeon).", "Our DFT code, HSE06 single point with band energies (10 atoms, 15 k-points, bands at 5 k-points): 10 s on 16 vCPUs (AMD EPYC).", "Our DFT code, r²SCAN+SOC single point with band energies (10 atoms, 25 k-points, with a search for the band edges over many further k-points): 7 s on 16 vCPUs (AMD EPYC).", "Our DFT code, r²SCAN+SOC single point with independent-particle optics (10 atoms, 48 k-points, 1,296-point k-mesh for the optics, 272 bands): 11 min on 16 vCPUs (Intel Xeon).", "Our DFT code, r²SCAN single point with independent-particle optics (10 atoms, 48 k-points, 1,296-point k-mesh for the optics, 136 bands): 65 s on 16 vCPUs (Intel Xeon).", "Our DFT code, r²SCAN single point with independent-particle optics (10 atoms, 40 k-points, 20-point k-mesh for the optics, 136 bands, k·p interpolation between the k-points): 93 s on 4 vCPUs (Intel Xeon).", "Together these used 3.6 vCPU-hours."]}}